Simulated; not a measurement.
{"material": "amorphous In₅₈Si₂₅Mg₁₇ oxide", "family": "amorphous oxide semiconductors", "design": {"base": "In", "second": "Mg", "second_percent": 17, "third": "Si", "third_percent": 25, "fourth": null, "fourth_percent": 0}, "nominal_atomic_percent": {"In": 22.83, "Mg": 6.69, "O": 60.63, "Si": 9.84}, "method": "One cell of this glass, which learned potentials quenched from the melt and DFT then relaxed. One cell's values scatter about the glass's. Springs kept the hot anions from pairing. So fast a quench leaves more disorder than a real glass has, and the composition may really crystallise or unmix. VASP then calculated the cells in r²SCAN+rVV10 at one k-point, without spin. A cell counts as relaxed if no force is over 0.15 eV/Å. A learned potential proposes how the ions follow a strain or a field, and directions in which it slides are pinned. That can leave one cell's modulus a fifth too high. The moduli are Voigt's averages, an upper bound. Neighbours are counted within 1.32 times the cation's usual distance to its three nearest anions, and their means are over the cations. The mean bond length averages each kind of bond's median. The formation energy is from the elements' crystals and molecules, whose runs had their own cutoff and k-meshes, with no correction. The electrons' responses are plain r²SCAN's. The spectrum is of independent electrons on a finer mesh, with the empty bands raised by HSE06's shift. Tauc's line is fitted where α is 30,000 to 200,000 per cm, and no gap is given where it ends well below the cells' lowest transitions. The index is at 633 nm, from ε∞ in a finite field, with that spectrum's dispersion.", "check_against_measurements": {"summary": "Against measurements on dense films and bulk glasses of oxides and oxynitrides, this method's mean error, and its root-mean-square error in a change, were: density 1% low and 5% (45 cases); Young's modulus 18% low and 21% (29 cases); index 1% high and 3% (34 cases); dielectric constant κ 3% low and 37% (76 cases); Tauc gap 13% low and 23% (31 cases, and 1 with no value). Over amorphous materials of all sorts, they were 1% high and 2% for 50 bond lengths, and 1% high and 13% for 53 coordination numbers. No formation energy or thermal conductivity was compared.", "properties": {"density": {"bar": "met", "least_change_taken_as_resolved": "12%"}, "Young's modulus": {"bar": "missed, with an error in a change of 21% (23% among films), against a bar of 11% and 64% for predicting no change", "least_change_taken_as_resolved": "26%"}, "refractive index": {"bar": "missed, with an error in a change of 4.1% among films, against a bar of 3.5% and 19% for predicting no change", "least_change_taken_as_resolved": "7%"}, "dielectric constant κ": {"bar": "missed, with an error in a change of 37% (45% among films), against a bar of 15% and 90% for predicting no change", "least_change_taken_as_resolved": "57%"}, "mean bond length": {"bar": "missed, with an error in a change of 2.7% among films, against a bar of 2% and 22% for predicting no change", "least_change_taken_as_resolved": "4%"}, "mean coordination number": {"bar": "missed, with an error in a change of 13% (15% among films), against a bar of 10% and 69% for predicting no change", "least_change_taken_as_resolved": "17%"}}}, "atoms_in_the_cell": {"In": 22, "Mg": 7, "O": 60, "Si": 10}, "density_g_per_cm3": 5.227, "youngs_modulus_gpa": 105.974, "mean_coordination": 5.128, "mean_bond_length_angstrom": 2.033, "formation_energy_ev_per_atom": -2.305, "static_dielectric_constant": 11.058, "refractive_index": 1.881, "bulk_modulus_gpa": 94.334, "shear_modulus_gpa": 40.363, "electronic_dielectric_constant": 3.415, "hse06_gap_between_levels_at_gamma_ev": 2.806, "failures": [], "structure_from_the_learned_potential": {"cubic_cell_side_angstrom": 10.816, "positions_angstrom": {"In": [[10.365, 2.029, 10.199], [8.967, 4.834, 9.795], [5.428, 0.577, 5.383], [0.728, 8.406, 3.435], [5.805, 3.578, 7.633], [3.175, 1.503, 10.127], [2.186, 9.052, 6.817], [8.01, 7.898, 2.418], [5.138, 9.176, 8.426], [10.455, 0.548, 2.534], [9.88, 7.757, 6.504], [0.009, 9.941, 9.623], [7.174, 2.105, 3.067], [7.926, 10.388, 10.61], [6.753, 2.623, 10.677], [0.683, 4.987, 4.688], [7.945, 0.457, 7.446], [3.618, 3.053, 4.361], [5.294, 10.333, 1.724], [4.436, 8.449, 4.198], [2.751, 8.807, 0.733], [3.676, 4.651, 10.092]], "Mg": [[9.783, 3.564, 2.055], [0.568, 6.887, 9.377], [2.503, 0.126, 3.753], [1.315, 3.827, 7.656], [6.726, 7.976, 6.073], [5.65, 7.442, 0.52], [9.045, 3.346, 7.198]], "O": [[9.457, 6.617, 8.359], [9.605, 4.556, 5.544], [9.783, 0.139, 0.624], [10.481, 5.207, 2.705], [9.497, 1.621, 6.333], [4.828, 5.585, 0.631], [8.284, 6.865, 5.548], [9.489, 9.668, 3.636], [10.403, 3.635, 8.658], [4.54, 10.471, 3.66], [6.774, 0.984, 1.169], [2.172, 5.225, 6.41], [6.999, 7.888, 8.036], [2.078, 5.576, 8.901], [8.931, 3.234, 0.349], [3.286, 10.594, 7.88], [6.514, 3.731, 1.644], [4.857, 2.847, 9.73], [6.889, 9.028, 1.051], [8.947, 8.723, 9.729], [2.887, 1.783, 2.748], [4.786, 4.978, 3.228], [1.544, 6.991, 1.962], [5.346, 6.799, 5.119], [2.716, 2.436, 8.104], [5.448, 2.205, 4.02], [4.356, 8.317, 2.061], [7.094, 4.873, 4.37], [7.503, 4.67, 6.893], [4.426, 5.153, 8.152], [9.296, 0.567, 9.006], [9.936, 7.644, 1.965], [2.686, 3.327, 0.577], [7.554, 3.314, 8.923], [3.406, 7.493, 7.362], [0.53, 2.449, 1.613], [0.37, 7.105, 5.011], [1.417, 9.984, 2.313], [2.064, 4.064, 3.282], [7.587, 6.407, 10.176], [0.613, 0.811, 4.387], [7.088, 8.744, 4.086], [6.58, 10.637, 9.011], [4.408, 8.25, 10.083], [7.438, 0.455, 4.536], [0.43, 8.617, 7.771], [1.21, 0.873, 9.875], [6.673, 6.414, 2.061], [4.784, 4.241, 5.702], [2.452, 9.093, 4.777], [5.336, 9.422, 6.253], [9.149, 2.15, 3.117], [0.896, 3.023, 5.843], [3.758, 10.738, 0.433], [1.231, 8.456, 10.274], [8.515, 9.525, 6.179], [6.36, 1.704, 6.878], [10.645, 5.804, 0.092], [3.356, 1.338, 5.696], [1.106, 0.627, 6.864]], "Si": [[2.018, 2.941, 2.033], [5.74, 5.122, 1.887], [0.081, 6.353, 1.602], [3.084, 5.932, 7.561], [2.649, 1.119, 7.166], [8.19, 9.87, 4.584], [0.204, 1.541, 5.768], [8.162, 7.455, 9.075], [5.515, 5.254, 4.673], [8.162, 5.26, 5.553]]}}, "structure_relaxed_by_dft": {"cubic_cell_side_angstrom": 10.774, "positions_angstrom": {"In": [[10.338, 2.022, 10.158], [8.938, 4.814, 9.758], [5.396, 0.582, 5.362], [0.74, 8.369, 3.409], [5.777, 3.567, 7.614], [3.182, 1.492, 10.082], [2.161, 9.043, 6.787], [7.993, 7.868, 2.43], [5.101, 9.137, 8.398], [10.421, 0.543, 2.52], [9.827, 7.731, 6.473], [0.017, 9.897, 9.587], [7.153, 2.129, 3.079], [7.895, 10.34, 10.582], [6.736, 2.598, 10.631], [0.682, 4.976, 4.658], [7.902, 0.453, 7.431], [3.575, 3.038, 4.354], [5.288, 10.294, 1.738], [4.422, 8.406, 4.186], [2.762, 8.769, 0.724], [3.657, 4.647, 10.041]], "Mg": [[9.735, 3.552, 2.05], [0.565, 6.868, 9.315], [2.498, 0.118, 3.734], [1.309, 3.847, 7.619], [6.69, 7.944, 6.049], [5.647, 7.406, 0.525], [8.99, 3.333, 7.19]], "O": [[9.407, 6.575, 8.316], [9.578, 4.54, 5.539], [9.747, 0.128, 0.625], [10.428, 5.194, 2.693], [9.448, 1.619, 6.307], [4.807, 5.566, 0.63], [8.247, 6.845, 5.481], [9.436, 9.615, 3.615], [10.373, 3.625, 8.619], [4.511, 10.428, 3.656], [6.767, 0.977, 1.181], [2.186, 5.23, 6.345], [6.955, 7.846, 7.999], [2.06, 5.562, 8.832], [8.887, 3.216, 0.353], [3.278, 10.57, 7.875], [6.478, 3.705, 1.636], [4.852, 2.846, 9.678], [6.871, 8.981, 1.055], [8.911, 8.69, 9.677], [2.87, 1.769, 2.72], [4.751, 4.951, 3.226], [1.564, 6.944, 1.958], [5.33, 6.754, 5.116], [2.705, 2.454, 8.075], [5.403, 2.202, 3.99], [4.352, 8.273, 2.061], [7.066, 4.806, 4.353], [7.457, 4.685, 6.874], [4.425, 5.167, 8.122], [9.267, 0.569, 8.968], [9.911, 7.622, 1.931], [2.672, 3.319, 0.551], [7.545, 3.285, 8.872], [3.402, 7.5, 7.334], [0.516, 2.441, 1.581], [0.357, 7.082, 4.984], [1.424, 9.946, 2.286], [2.044, 4.052, 3.254], [7.552, 6.384, 10.157], [0.61, 0.782, 4.375], [7.023, 8.725, 4.072], [6.538, 10.6, 8.992], [4.39, 8.184, 10.045], [7.401, 0.471, 4.518], [0.424, 8.568, 7.75], [1.225, 0.858, 9.836], [6.658, 6.379, 2.076], [4.759, 4.199, 5.701], [2.436, 9.053, 4.754], [5.31, 9.388, 6.239], [9.131, 2.149, 3.142], [0.913, 3.008, 5.814], [3.778, 10.687, 0.414], [1.222, 8.408, 10.254], [8.475, 9.49, 6.16], [6.334, 1.707, 6.849], [10.622, 5.768, 0.074], [3.33, 1.324, 5.676], [1.09, 0.617, 6.853]], "Si": [[2.005, 2.93, 2.005], [5.711, 5.099, 1.888], [0.095, 6.327, 1.583], [3.087, 5.933, 7.511], [2.631, 1.127, 7.151], [8.142, 9.839, 4.568], [0.196, 1.534, 5.746], [8.12, 7.42, 9.038], [5.489, 5.209, 4.668], [8.132, 5.238, 5.527]]}}, "run_times": ["melt and quench on the learned potential PET-MAD-S 1.6 (with VASP's single points, to correct its pressure), 6 runs (99 to 104 atoms): 2,769 to 5,750 s each on 16 vCPUs (AMD EPYC).", "r²SCAN+rVV10 relaxation in VASP, 6 runs (99 to 104 atoms): 506 to 1,991 s each on 16 vCPUs (AMD EPYC).", "r²SCAN response to a field in VASP, 4 runs (99 to 104 atoms): 1,506 to 2,562 s each on 16 vCPUs (AMD EPYC).", "r²SCAN+rVV10 force constants in VASP, 4 runs (99 to 104 atoms): 665 to 1,199 s each on 16 vCPUs (AMD EPYC, Intel Xeon).", "r²SCAN+rVV10 elastic constants in VASP, 6 runs (99 to 104 atoms): 985 to 1,586 s each on 16 vCPUs (AMD EPYC, Intel Xeon).", "HSE06 levels in VASP, 4 runs (99 to 104 atoms): 178 to 314 s each on 16 vCPUs (AMD EPYC, Intel Xeon).", "r²SCAN optical spectrum in VASP, 4 runs (99 to 104 atoms): 903 to 1,622 s each on 16 vCPUs (AMD EPYC)."]}